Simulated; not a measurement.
{"step": "Ni(iPr-amd)2* → Ni(CH3CH(CH2)NC(CH3)NCH(CH3)CH3)(iPr-amd)* + H*", "covered_by": "H*, 14 in the cell, or 8.5 a nm²", "abbreviations": {"iPr-amd": "N,N'-diisopropylacetamidinate, C8H17N2"}, "face": "NiAl(110)", "about": "Part of a network of reactions for the thermal atomic layer deposition of NiAl on itself. The slab was cut from the crystal at rev-vdW-DF2's lattice (a = 2.881 Å), and is 6.2 Å thick, with its lowest 50% of atoms held and Al and Ni outermost. In rev-vdW-DF2 it had the lowest surface energy of 8 endings of 5 low-index faces that aren't polar, each in its smallest cell, at chemical potentials midway between those of the film's equilibria with its two neighbouring solids. In rev-vdW-DF2's tests of this slab with Cl, CO and an adatom, a finer k-mesh than the energies' moved an energy of adsorption by up to 0.02 eV (1.2%), a wider cell (where the site was the same) by 0.01 eV (1.1%), and more held layers by 0.04 eV (2.9%), where the percentages are of those energies' mean size.", "method": "Plane-wave PAW DFT in our DFT code. rev-vdW-DF2 made the structures and vibrations, from starts that learned potentials proposed, and r²SCAN+rVV10, optB88-vdW and RPBE are single points on those structures. optB88-vdW is close kin to rev-vdW-DF2, so their agreement shows little. RPBE has no dispersion, so it binds large fragments too weakly, to the slab and to each other. A star marks what is adsorbed. Energies are electronic, with no zero-point energy unless they say so. PET-MAD ran with D3 dispersion. The slab is Al56Ni56, with its lowest 56 atoms held, in a cell of 1.64 nm² by 25 Å, with a dipole correction. Its k-mesh is 2×2 shifted for structures and 3×3 for energies, which are extrapolated from a Gaussian smearing of 0.2 eV. Each energy had a search for lower electronic states. rev-vdW-DF2's also tested for a magnet, and the other methods have spin only where it found one. In a bond or a structure the slab's atoms are marked (s) and the layer's (l), and z is from the slab's highest atom under the layer alone. Atoms count as bonded within 1.22 times the sum of their covalent radii plus 0.1 Å, and hollows of different stacking aren't told apart. Wavenumbers are with the slab held still, so by the reduced mass the stretch of a bond to one of its atoms is too low, by up to about half where that atom is much the lighter. The layer is held still too, so the stretch of a heavy atom's bond to one of its light atoms can be several times too low. The layer's copies are spectators, and whatever the equation names is added to them. Every structure has that same count, which stay whole on the slab but are arranged anew, and its energy is taken against the layer alone, as its own search arranged it, which needn't be the lowest way. What is added can squeeze the spectators into the rest of a small cell, which can cost more than on a wide face at this coverage. Only a metal atom that is added, bare or in a complex, may bond to spectators, and not if one of its ligands is their like. Any other bond to one counts as another species, and so as another step. Whether such a layer would form, or last at a process's temperature, isn't tested here. Each reactant and product is at its lowest found, in a cell of its own with the whole layer. But Ni(iPr-amd)2* was sought by landing the free molecule, so a lower form may lie behind a barrier. A path may pass through such a form, and the values still count from the given one.", "the_layer_alone_in_rev-vdW-DF2": {"copies_by_their_bonds": {"H to 1 Al and 2 Ni": 14}}, "search": "The learned potential PET-MAD began 18 scans and 40 guesses with the bonds half made, tried tops in 112 further arrangements of the spectators, and refined the lowest. A further search put DFT's top on the clean face among the spectators. Another search began from a low pose of Ni(iPr-amd)2* that DFT had relaxed. DFT tried only the lowest few paths, and a lower one may exist. Moves between sites, of the spectators too, are taken to be faster than the step.", "known_errors": ["Against 15 barriers of small molecules on Ru, Rh, Ir and NiAl, derived from measurements (three are those of functionals that match molecular beams, one of them RPBE), the mean absolute error was 0.41 eV (46% of the mean size) in rev-vdW-DF2, 0.50 (55%) in r²SCAN+rVV10, 0.35 (39%) in optB88-vdW and 0.16 (18%) in RPBE. On average rev-vdW-DF2 put the 7 from the gas 0.56 eV (77%) too low, the 5 splittings on the surface 0.29 eV (31%) too low and the 3 recombinations 0.28 eV (22%) too high. In rev-vdW-DF2, 29 differences between them of over 0.2 eV (0.87 on average) were 58% off, and 86% had the right sign. So rev-vdW-DF2 missed our pass mark (0.2 eV and 25%, with differences under 50% off and 85% right in sign). RPBE met it. Trends between faces are barely tested. No measured case had a halogen, a precursor or a large ligand, or was on Mo or a silicide.", "In all 26 whole reactions that were checked against tabulated enthalpies (of metal halides, carbonyls and RuO₄), all four methods put the way from the gaseous precursor to the film too far uphill, by a mean 1.6 to 1.9 eV a molecule (47% to 57% of the mean size). Their spread doesn't show this error, and how it's shared among the steps is unknown.", "That check is of clean faces. Among spectators only two values were checked, water's binding among O on Ru and CO's barrier to burning among O on Rh (with 0.44 of a layer, against the measured 0.5), and the mean absolute error was 0.18 eV (20% of the mean size) in rev-vdW-DF2, 0.33 (37%) in r²SCAN+rVV10, 0.18 (21%) in optB88-vdW and 0.27 (30%) in RPBE. These are too few for a pass.", "A lower arrangement may exist. A fragment that is no step's reactant has seldom had such a start.", "Of 161 random states and tops on covered faces, a search twice as long from another seed found one lower by over 0.1 eV for 29 (18%), by 1.12 eV at most, and only a higher one for 25. It found one for 1 of the 2 that had none.", "In 14 random cases with no spin in the narrower cells, VASP's r²SCAN+rVV10 gave the saddles' heights over their two ends within 0.008 eV of this program's on average (1.0% of their mean size), and 0.04 eV at worst."], "outcome": "The top is a saddle that was converged on DFT's forces, with a negative curvature along its mode. DFT relaxations from its two sides gave the structures before and after it. Those could stop at 0.05 eV/Å, so either may be a shelf and no true minimum.", "top_above_the_reactants_eV": {"clean": {"rev-vdW-DF2": 0.97, "r²SCAN+rVV10": 0.77, "optB88-vdW": 1.09, "RPBE": 1.24}}, "top_above_the_free_molecule_eV": {"clean": {"rev-vdW-DF2": -1.1, "r²SCAN+rVV10": -1.46, "optB88-vdW": -1.27, "RPBE": 2.24}}, "rates": {"about": "By transition-state theory, at kT/h over the highest in free energy of the top and the two sides, with no tunnelling, diffusion or count of equivalent paths. Where two fragments meet, a constant is per site, and is to be multiplied by both coverages. The adsorbate's atoms vibrate harmonically on a rigid slab, with imaginary modes and those under 50 cm⁻¹ raised to that, which understates the entropy of what is loosely bound. They leave out the layer's own vibrations and the entropy of its arrangements. The products apart have no energy here, so no rise to them is counted.", "°C": [200, 300, 400], "from_the_gas": {"about": "Of an ideal gas that is trapped at every collision, and then either leaves or takes this step, on 15 sites a nm². It assumes a free way to where the path begins, which may be a ready hole in the layer, so the real chance may be orders of magnitude lower.", "collisions_per_site_and_s_at_10_Pa": [4400.0, 4000.0, 3700.0], "log10_chance_per_collision_if_the_way_in_is_free": {"rev-vdW-DF2": [-4.0, -4.9, -5.5], "r²SCAN+rVV10": [-3.2, -4.3, -4.9], "optB88-vdW": [-0.7, -2.1, -3.1], "RPBE": [-40.9, -35.4, -31.4], "range": [40.2, 33.3, 28.3], "range_without_RPBE": [3.3, 2.8, 2.4]}}}, "in_rev-vdW-DF2": {"apart": {"Ni(iPr-amd)2*": "Ni to 2 Al and 2 Ni; N to 1 Al (×2)", "H*": "H to 1 Al and 1 Ni"}, "along_the_path": {"before": {"eV_against_the_top_on_the_structures_mesh": -1.13, "parting_C10–H13_Å": 1.1, "bonded": "Ni to 2 Al and 2 Ni; N to 1 Al (×2)"}, "top": {"eV_against_the_top_on_the_structures_mesh": 0.0, "parting_C10–H13_Å": 1.56, "bonded": "Ni to 2 Al and 2 Ni; N to 1 Al (×2); C to 1 Al; H to 1 Al and 1 Ni"}, "after": {"eV_against_the_top_on_the_structures_mesh": -0.88, "parting_C10–H13_Å": 2.83, "bonded": "Ni to 2 Al and 1 Ni; N to 1 Al (×2); C to 1 Al; H to 1 Ni"}}, "at_the_top": {"bonds_to_the_slab_Å": {"Ni1–Ni(s)": [2.62, 2.67], "Ni1–Al(s)": [2.65, 2.7], "N7–Al(s)": [2.03], "C10–Al(s)": [2.22], "H13–Ni(s)": [1.68], "H13–Al(s)": [1.85], "N45–Al(s)": [2.0]}, "own_bonds_Å": {"C2–C6": 1.51, "Ni1–N7": 1.96, "C6–N7": 1.42, "N7–C8": 1.51, "C8–C10": 1.52, "C8–C14": 1.54, "C6–N18": 1.29, "N18–C19": 1.47, "C19–C21": 1.53, "C19–C25": 1.54, "C29–C33": 1.51, "C33–N34": 1.29, "N34–C35": 1.48, "C35–C37": 1.53, "C35–C41": 1.53, "Ni1–N45": 1.97, "C33–N45": 1.43, "N45–C46": 1.52, "C46–C48": 1.53, "C46–C52": 1.53}, "bader_charge_e": -1.41, "bader_charges_e": {"Ni1": 0.45, "C2": -0.0, "C6": 0.97, "N7": -1.25, "C8": 0.31, "C10": -0.43, "C14": 0.01, "N18": -1.12, "C19": 0.35, "C21": 0.02, "C25": 0.03, "C29": 0.0, "C33": 0.97, "N34": -1.13, "C35": 0.34, "C37": 0.03, "C41": 0.01, "N45": -1.25, "C46": 0.3, "C48": 0.01, "C52": 0.01}, "work_function_eV": {"the_layer_alone": 4.46, "with_it": 3.4}, "wavenumbers_cm-1": "999i 34 48 60 64 75 81 89 90 95 118 122 129 136 144 150 161 169 174 188 193 198 205 208 218 233 238 244 256 261 263 270 276 286 295 315 318 329 351 363 399 401 412 417 443 453 473 502 510 558 577 599 629 636 687 698 749 777 788 803 833 854 875 888 898 901 906 914 918 927 931 936 951 960 988 997 1002 1010 1037 1076 1083 1103 1104 1109 1113 1116 1118 1136 1145 1147 1150 1193 1209 1215 1272 1281 1284 1315 1320 1323 1326 1337 1339 1341 1343 1348 1349 1350 1363 1365 1368 1388 1404 1418 1419 1423 1425 1427 1432 1432 1434 1438 1441 1443 1447 1449 1450 1453 1456 1459 1595 1626 2871 2875 2907 2916 2935 2937 2937 2943 2944 2945 2947 2948 2952 2954 2994 3004 3005 3005 3007 3008 3011 3011 3016 3016 3021 3024 3025 3028 3030 3031 3054 3057 3060", "to_the_nearest_spectators_Å": ["H13–H(l) 1.92", "H51–H(l) 2.20", "H51–H(l) 2.21"]}}, "notes": ["Ni(iPr-amd)2* is bound differently on the clean face (Ni to 2 Al and 2 Ni; N to 1 Al (×2)), so the two faces' values are of unlike states.", "In RPBE the reactant lies above the free molecule at this structure, so barriers and rates from that state mean little there."], "doubts": ["The barrier to getting through the layer from the gas has no estimate here, and may be what limits this step."], "run_times": ["a search for a fragment's layers with the learned potential PET-MAD (151 atoms): 2,914 s on 16 vCPUs (AMD EPYC).", "anneals by molecular dynamics, and relaxations with a learned potential, and not DFT (126 atoms): 68 s on one shared H100.", "relaxations with a learned potential, and not DFT (126 atoms): 1 s on one shared H100.", "rev-vdW-DF2 relaxation of a slab in our DFT code, 4 runs (126 atoms): 67 to 83 s each on 16 vCPUs (AMD EPYC).", "rev-vdW-DF2 single point on a slab in our DFT code, with a search for lower electronic states, 4 runs (126 to 181 atoms): 54 to 509 s each on 16 vCPUs (AMD EPYC).", "a search for a fragment's poses with the learned potential PET-MAD (167 atoms): 935 s on 16 vCPUs (AMD EPYC).", "a search for a step's saddles with the learned potential PET-MAD, 4 runs (167 to 181 atoms): 1,173 to 3,087 s each on 16 vCPUs (AMD EPYC, Intel Xeon).", "a search for a fragment's poses among spectators with the learned potential PET-MAD (181 atoms): 1,063 s on 16 vCPUs (AMD EPYC).", "rev-vdW-DF2 search for a saddle and its ends in our DFT code, with the learned potential PET-MAD choosing the steps, 2 runs (181 atoms): 2,522 to 2,760 s each on 16 vCPUs (AMD EPYC).", "r²SCAN+rVV10 single point on a slab in our DFT code, with a search for lower electronic states, 2 runs (126 to 181 atoms): 270 to 301 s each on 16 vCPUs (AMD EPYC).", "optB88-vdW single point on a slab in our DFT code, with a search for lower electronic states, 2 runs (126 to 181 atoms): 100 to 104 s each on 16 vCPUs (AMD EPYC).", "RPBE single point on a slab in our DFT code, with a search for lower electronic states, 2 runs (126 to 181 atoms): 63 to 83 s each on 16 vCPUs (AMD EPYC).", "rev-vdW-DF2 force constants of an adsorbate by finite differences in our DFT code, 10 runs (181 atoms): 976 to 3,014 s each on 16 vCPUs (AMD EPYC, Intel Xeon)."]}